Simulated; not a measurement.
{"formula": "ZnInAlTe2Se2", "space_group": "P1", "property": "orbital make-up of the electronic states", "method": {"name": "r²SCAN+rVV10, with Löwdin's projections of the states", "program": "our DFT code", "known_error": "In our tests on 61 crystals, our DFT code and VASP agreed within 0.05 eV on a centre and 1 point on a share nine times in ten, but another choice of orbitals often changes a share by 10 to 60% of itself, and typically moves a centre by 0.1 eV, or by 0.3 for an early metal's d and 0.7 for a metal's p."}, "notes": ["Our DFT code projects the states on free atoms' orbitals, made orthogonal by Löwdin's method, and our own script averages over energy, so counts and shares are approximate.", "A shell's centre is the mean energy of the middle 80% of its filled states, over all its element's atoms, and its marks are the means around their 10% and 90% points. Its count includes its share of the bonds, so a formally empty shell has one too.", "In our tests against measurement (in arXiv:1505.05245 and arXiv:2007.11150), r²SCAN put the d states of Zn and Cd 1.6 to 3.2 eV too high.", "Energies are from the valence-band top, and states are counted down to −17 eV. A shell may have gaps between its marks, so its centre is a mean and needn't be a level. Weight in a distant band can pull a mark far out, and the centre too.", "The shares of the highest filled and the lowest empty state are means over any states that are degenerate with them. Those within 0.3 eV can differ, since a flatter band nearby can outweigh that state.", "The rest of the states lies in shells that aren't named, such as most elements' outer s, or in no orbital, as between the atoms. Most metals' empty p shells aren't projected on, so their neighbours' counts and shares take in part of that weight.", "These states are calculated without spin–orbit coupling, which would split In 5p, Se 4p and Te 5p.", "The remaining notes are on the crystal's structure and ground state.", "The gap in r²SCAN+rVV10 is typically 20 to 30% too narrow, by our tests.", "With spin–orbit coupling a gap in r²SCAN+rVV10 is usually too narrow, so it needn't be nearer the real one than the gap without."], "values": {"filled_shells": {"Zn 3d": {"electrons_per_atom": 10.0, "centre_eV": -6.8, "lower_mark_eV": -6.9, "upper_mark_eV": -6.6}, "In 5s": {"electrons_per_atom": 1.1, "centre_eV": -6.02, "lower_mark_eV": -11.8, "upper_mark_eV": -3.4}, "In 5p": {"electrons_per_atom": 1.7, "centre_eV": null, "lower_mark_eV": null, "upper_mark_eV": -1.3}, "Al 3p": {"electrons_per_atom": 1.7, "centre_eV": null, "lower_mark_eV": null, "upper_mark_eV": -1.7}, "Te 5s": {"electrons_per_atom": 1.7, "centre_eV": -10.8, "lower_mark_eV": -11.2, "upper_mark_eV": -6.6}, "Te 5p": {"electrons_per_atom": 4.5, "centre_eV": -2.2, "lower_mark_eV": -5.0, "upper_mark_eV": -0.6}, "Se 4p": {"electrons_per_atom": 4.7, "centre_eV": -2.77, "lower_mark_eV": -5.4, "upper_mark_eV": -1.0}}, "shares_within_0.3_eV_of_the_valence_band_top_percent": {"Te 5p": 67, "Se 4p": 24, "Al 3p": 2, "Te 5s": 1, "In 5p": 1, "Zn 3d": 1, "the rest": 3}, "shares_within_0.3_eV_of_the_conduction_band_bottom_percent": {"In 5s": 36, "Te 5p": 22, "Se 4p": 18, "Al 3p": 4, "In 5p": 3, "Te 5s": 1, "the rest": 15}, "shares_of_the_highest_filled_state_percent": {"Te 5p": 69, "Se 4p": 24, "Al 3p": 2, "Te 5s": 1, "Zn 3d": 1, "the rest": 3}, "shares_of_the_lowest_empty_state_percent": {"In 5s": 30, "Te 5p": 17, "Se 4p": 14, "Te 5s": 7, "In 5p": 1, "the rest": 30}}, "structure": {"cell": {"a": 5.735, "b": 5.843, "c": 7.154, "alpha": 112.98, "beta": 113.24, "gamma": 90.08}, "sites": [["Zn", "1a", 0, 0, 0], ["In", "1a", 0.2698, 0.7639, 0.4976], ["Al", "1a", 0.4985, 0.5338, 0.9952], ["Te", "1a", 0.0924, 0.167, 0.7368], ["Te", "1a", 0.8464, 0.37, 0.2586], ["Se", "1a", 0.3969, 0.8993, 0.2369], ["Se", "1a", 0.6493, 0.6235, 0.7569]], "relaxed_in": "r²SCAN+rVV10", "starting_structure": "a calculated one from the Open Quantum Materials Database"}, "ground_state": {"method": "r²SCAN+rVV10", "program": "our DFT code", "energy_above_hull_meV_per_atom": 53, "magnetic_order": "none"}, "notes_on_the_results": {"notes": ["Part of In 5p lies far down, among the s bands, which pull its lower mark down to −12.4 eV, and can pull its centre too, which comes out at −4.78 eV, so neither is given as a value.", "Part of Al 3p lies far down, among the s bands, which pull its lower mark down to −12.6 eV, and can pull its centre too, which comes out at −5.39 eV, so neither is given as a value."]}, "run_times": {"this_property": ["Our DFT code, r²SCAN+rVV10 single point with density of states (7 atoms, 5×5×5 k-mesh, 1,210-point k-mesh for the density of states): 80 s on 16 vCPUs (AMD EPYC)."]}}